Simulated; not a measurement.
{"formula": "Er2YbS4", "space_group": "Pnma", "property": "relaxed structure and formation energy", "method": {"name": "r²SCAN", "program": "our DFT code", "known_error": "On compounds of trivalent lanthanides with 4f in the core in our tests, it missed measured volumes by 1.5% and five formation enthalpies by 0.1 eV per atom on average."}, "notes": ["The values with spin–orbit coupling rest on a further run, with no atom moved and the spins started along c. All the others leave it out. In our tests on six compounds, our DFT code and VASP differed by 0.01 eV per atom on average in the coupling's effect on the formation energy. The coupling's change in the states at the Fermi level is from a coarse mesh of k-points, which in our tests left it up to 0.06 per eV per atom off.", "The hull is built from a list of measured and predicted phases of these elements, in the same method. Most of those were relaxed by a learned potential and then loosely by DFT, which in a few left the potential's cell as it was.", "The states at the Fermi level are averaged over about 0.1 eV.", "A label such as Er1 counts that element's sites, in the structure's order.", "Er is calculated as trivalent, with its 4f electrons held in the core, so their moment and levels are left out. Its PAW file is pslibrary's, regenerated with an added f projector that was set by agreement with VASP.", "Its values with spin–orbit coupling are our DFT code's without it, plus the changes that VASP finds in r²SCAN, since our DFT code can't add it with our PAW files that hold 4f electrons in the core."], "caution": "Some of these results are doubtful; see the notes after them.", "values": {"formation_energy_eV_per_atom": -2.429, "energy_above_hull_meV_per_atom": 0, "band_gap_eV": 0.0, "states_at_fermi_level_per_eV_per_atom": 0.35, "unenhanced_sommerfeld_coefficient_mJ_per_K2_per_mol_of_atoms": 0.82, "density_g_per_cm3": 6.66, "volume_Å3_per_atom": 22.65, "magnetic_order_without_the_4f_moments_of_Er": "ferromagnetic", "kind_of_order_is_decided_in_this_method": false, "net_moment_without_the_4f_moments_of_Er_μB_per_formula_unit": 0.06, "formation_energy_with_spin_orbit_eV_per_atom": -2.418, "band_gap_with_spin_orbit_eV": 0.0, "states_at_fermi_level_with_spin_orbit_per_eV_per_atom": 0.74, "dimensions_of_bonding": 3, "is_polar": false, "nearest_neighbours_Å": {"Er–S": 2.68, "Yb–S": 2.82}, "neighbours": {"Er1 and Er2": "6 S at 2.68 to 2.76 Å [ErS₆ octahedron, angles 85 to 101°]", "Yb": "7 S at 2.82 to 2.97 Å", "S1": "4 Er (2 at 2.68, 1 at 2.73 and 1 at 2.76 Å)", "S2 and S3": "3 Er at 2.70 to 2.73 Å and 2 Yb at 2.85 to 2.97 Å", "S4": "2 Er at 2.68 Å and 3 Yb (2 at 2.82 and 1 at 2.89 Å)"}, "shortest_distances_of_other_pairs_Å": {"Er–Er": 3.83, "Yb–Yb": 3.83, "Er–Yb": 3.86}, "lowest_mixture_of_other_formulas": [{"formula": "Er2S3", "space_group": "Ia-3", "share_of_atoms": 0.714, "formation_energy_eV_per_atom": -2.407, "structure_is_by_analogy": true}, {"formula": "YbS", "space_group": "Fm-3m", "share_of_atoms": 0.286, "formation_energy_eV_per_atom": -2.462, "structure_is_from": "the Materials Project"}], "energy_above_that_mixture_meV_per_atom": -7}, "structure": {"cell": {"a": 12.796, "b": 3.832, "c": 12.935}, "sites": [["Er", "4c", 0.1086, 0.25, 0.0814], ["Er", "4c", 0.1462, 0.25, 0.702], ["Yb", "4c", 0.3695, 0.25, 0.9167], ["S", "4c", 0.0331, 0.25, 0.8813], ["S", "4c", 0.2165, 0.25, 0.2637], ["S", "4c", 0.2548, 0.25, 0.5233], ["S", "4c", 0.472, 0.25, 0.1157]], "relaxed_in": "r²SCAN", "before_relaxation": {"source": "a calculated one from the Materials Project", "space_group": "Pnma", "cell": {"a": 12.887, "b": 3.86, "c": 13.044}, "sites": [["Er", "4c", 0.1076, 0.25, 0.0837], ["Er", "4c", 0.1467, 0.25, 0.7022], ["Yb", "4c", 0.3695, 0.25, 0.9172], ["S", "4c", 0.0341, 0.25, 0.8822], ["S", "4c", 0.2169, 0.25, 0.264], ["S", "4c", 0.2566, 0.25, 0.5247], ["S", "4c", 0.4707, 0.25, 0.1167]]}}, "notes_on_the_results": {"notes": ["DFT reaches this structure both by itself and after a learned potential has taken the relaxation's first steps. No distortion of lower symmetry was looked for, except any that an order of spins or orbitals brings, so the crystal may be unstable against one.", "Through its 6 S, Er1 shares edges with 6 Er and 1 Yb, and corners with 3 Er (Er–S–Er 121 to 128°) and 4 Yb. Through its 6 S, Er2 shares edges with 4 Er and 4 Yb, and corners with 3 Er (Er–S–Er 121 to 128°) and 4 Yb. Through its 7 S, Yb shares faces with 2 Yb, edges with 5 Er and 2 Yb, and corners with 8 Er.", "The formation energy is relative to hcp Er (taken without spin, though weak 5d moments would lower that metal by about 20 meV per atom in r²SCAN with 4f frozen), fcc Yb and orthorhombic S₈.", "The Er₂S₃ in the mixture lies 11 meV per atom below a measured form, which is in space group P2_1/m (COD 1526828).", "Learned potentials relaxed some other structures of this formula and put them higher, and DFT didn't calculate them. The nearest is in space group I-42d, and is estimated to lie about 60 meV per atom higher.", "The relaxed crystal is itself among the listed phases, one from the Materials Project, and the Materials Project or the COD lists a sample in its space group.", "Holding 4f in the core leaves false steps in formation energy from one lanthanide to the next. The energy above the hull mostly cancels these steps. r²SCAN binds trivalent Yb too weakly, by about 0.6 eV for each Yb atom beyond its usual error, and divalent YbCl₂ by 0.4, in our tests against measurement. A frozen 4f shell overstates the lanthanides' contraction.", "The magnetic order is undecided, since no order with opposed spins was tried. DFT often gives a metal weak moments, outside its 4f shells, that the real one lacks, so this one's may not be real. In the real crystal, ordered 4f spins can induce such weak moments, and set their order.", "It has no gap, as the valence and conduction bands overlap, by at least 0.13 eV. r²SCAN puts ytterbium's filled 4f states too high, which often closes a gap, and then makes its magnetic order unreliable. In that functional the crystal's electrons nearly fill whole bands, so the real one may well be a semiconductor.", "Spin–orbit coupling's change in the states at the Fermi level is so large that it may come from a sharp peak in the density of states, and is then unreliable.", "Its moment on Yb probably comes from its 4f states lying too high, since divalent Yb has none."]}, "run_times": {"relaxation_and_ground_state": ["The learned potential PET-OMat, first guess at the structure, which DFT may not use (28 atoms): 8 s on 4 vCPUs (Intel Xeon).", "Our DFT code, r²SCAN single point, 2 runs (28 atoms, 20 k-points, spin-polarised): 2.6 to 3.2 min each on 4 vCPUs (AMD EPYC).", "Our DFT code, r²SCAN single point, 4 runs (28 atoms): from 37 s (48 k-points, light settings) to 3.4 min (144 k-points, spin-polarised) on 16 vCPUs (AMD EPYC), summing to 7.6 min.", "Our DFT code, r²SCAN relaxation, 2 runs (28 atoms): 81 s (24 k-points, 4 steps) and 8.9 min (90 k-points, spin-polarised, 8 steps) on 16 vCPUs (AMD EPYC).", "Our DFT code, r²SCAN single point with band energies (28 atoms, 144 k-points, bands at 94 k-points, spin-polarised): 3.9 min on 16 vCPUs (AMD EPYC)."]}}